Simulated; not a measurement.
{"formula": "Ba3MgNb2O9", "space_group": "P-3m1", "property": "relaxed structure and ground state", "method": {"name": "revPBE", "program": "dft", "in_general": "The crystal is relaxed with density functional theory in a plane-wave PAW code, using revPBE, a GGA functional, with spin. DFT starts from a learned potential's guess (PET-MAD or PET-OMat) where that lies near the starting structure, and from the starting structure too where the guess goes far. A few collinear magnetic orders are tried wherever a moment survives, and the relaxation keeps the starting symmetry unless such an order lowers it. All this is at 0 K, for perfectly ordered crystals, without zero-point energy, spin–orbit coupling, a Hubbard U or long-range dispersion forces."}, "values": {"volume_Å3_per_atom": 14.31, "density_g_per_cm3": 5.93, "formation_energy_eV_per_atom": -2.758, "band_gap_eV": 2.84, "least_direct_gap_eV": 3.0, "magnetic_order": "none"}, "structure": {"cell": {"a": 5.867, "c": 7.199}, "sites": [["Ba", "1a", 0, 0, 0], ["Ba", "2d", "1/3", "2/3", 0.3302], ["Mg", "1b", 0, 0, 0.5], ["Nb", "2d", "1/3", "2/3", 0.8208], ["O", "3e", 0.5, 0, 0], ["O", "6i", 0.1726, 0.8274, 0.6755]], "relaxed_in": "revPBE", "starting_structure": "a measured one from the Crystallography Open Database", "before_relaxation": {"space_group": "P-3m1", "cell": {"a": 5.775, "c": 7.088}, "sites": [["Ba", "1a", 0, 0, 0], ["Ba", "2d", "1/3", "2/3", 0.3319], ["Mg", "1b", 0, 0, 0.5], ["Nb", "2d", "1/3", "2/3", 0.8208], ["O", "3e", 0.5, 0, 0], ["O", "6i", 0.1706, 0.8294, 0.6743]]}}, "measured": ["Measured at an unlisted temperature: a = 5.775 Å and c = 7.088 Å (Lufaso, Chemistry of Materials, 2004; COD 4000398). The relaxed volume is 4.8% larger. In the measured cell, the relaxed fractional coordinates put every atom within 0.03 Å of its measured place."], "notes_on_the_results": {"notes": ["Relaxed Ba₃MgNb₂O₉: space group P-3m1, 15 atoms in the primitive cell, 14.31 Å³ per atom, 5.93 g/cm³", "Neighbours: Ba1 has 12 O (6 at 2.92 and 6 at 2.93 Å) [BaO₁₂ cuboctahedron]. Ba2 has 12 O (3 at 2.92, 6 at 2.93 and 3 at 2.97 Å) [BaO₁₂ cuboctahedron]. Mg has 6 O at 2.16 Å [MgO₆ octahedron]. Nb has 6 O (3 at 1.94 and 3 at 2.13 Å) [NbO₆ octahedron, angles 87 to 94°]. O1 has 2 Nb at 2.13 Å (180° apart) and 4 Ba (2 at 2.92 and 2 at 2.93 Å). O2 has 1 Nb at 1.94 Å, 1 Mg at 2.16 Å and 4 Ba (1 at 2.92, 2 at 2.93 and 1 at 2.97 Å). The shortest Ba–Nb distance is 3.53 Å and Ba–Mg 3.60 Å.", "Formation energy: −2.758 eV per atom, from bcc Ba (space group Im-3m), hcp Mg (space group P6_3/mmc), bcc Nb (space group Im-3m) and O₂ molecules.", "Magnetism: no moments survive from a start with parallel spins.", "Band gap (revPBE): 2.84 eV, indirect, from A to Γ. The least direct gap is 3.00 eV, at Γ."]}, "run_times": {"this_calculation": ["revPBE single point, 2 runs (15 atoms): 10 s (4×4×4 k-mesh, spin-polarised) and 13 s (243 k-points) on 4 vCPUs (Intel Xeon).", "revPBE relaxation (15 atoms, 4×4×4 k-mesh, 6 steps): 14 s on 4 vCPUs (Intel Xeon).", "revPBE single point with band energies, 3 runs (15 atoms, 4×4×4 k-mesh): from 8 s (bands at 7 k-points) to 13 s (bands at 39 k-points) on 4 vCPUs (Intel Xeon), summing to 29 s.", "Together these used 4.4 vCPU-minutes."]}}